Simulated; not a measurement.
{"formula": "Rh2CrSn", "space_group": "I4/mmm", "property": "magnetocrystalline anisotropy and orbital moments", "method": {"name": "r²SCAN with spin–orbit coupling, in the projected form, by second variation, summed by tetrahedra", "program": "dft", "known_error": "On 20 ferromagnetic metals in our tests, given their measured structures and orders, it had the measured easy direction for 16 and the anisotropy constant within a factor of two for 10, but another order can reverse its sign. r²SCAN has no unique form for spins that can tilt. On 60 random magnets with small cells, in the DFT code but with smearing, older PAW data and coarser k-meshes, the spin–orbit part in its multicollinear form, which we trust less, differed from the projected form's by a median of 21%, and had the other sign for 6. In the projected form, second variation came within 10% of self-consistent runs for 56 of the 58 of those that had both."}, "notes": ["The anisotropy is for 0 K, and includes the dipolar energy. We haven't tested the orbital moments against measurements.", "The remaining notes are on the crystal's structure and ground state.", "r²SCAN can give a metal moments that are too large, or that the real one lacks, and can choose the wrong order."], "values": {"anisotropy_constant_MJ_per_m3": -2.63, "anisotropy_energy_meV_per_magnetic_atom": -0.99, "easy_plane_at_right_angles_to": "c", "direction_is_clear_of_the_k_point_error": true, "orbital_moments_μB": {"spins along c": {"Cr": 0.004}, "spins along a": {"Cr": 0.016}}}, "structure": {"cell": {"a": 4.108, "c": 7.174}, "sites": [["Rh", "4d", 0, 0.5, 0.25], ["Cr", "2a", 0, 0, 0], ["Sn", "2b", 0, 0, 0.5]], "relaxed_in": "r²SCAN", "starting_structure": "a calculated one from the Materials Project"}, "ground_state": {"method": "r²SCAN", "program": "dft", "energy_above_hull_meV_per_atom": 0, "magnetic_order": "antiferromagnetic"}, "notes_on_the_results": {"notes": ["In the calculated order, spins are parallel out to 4.11 Å, and opposed in all of the Cr–Cr pairs at 4.62 Å and in none at 5.81 Å. The real crystal's pattern can be another.", "Spin–orbit coupling is added to the collinear state by second variation. In r²SCAN the spin moments within atomic spheres are Cr ±3.11, Sn ±0.05 μB.", "The spins lie in the plane at right angles to c. Along c they cost 0.99 meV per magnetic atom more, so K = −2.63 MJ/m³, to within about 0.11 from the k-points and how they are summed.", "In meV per magnetic atom, the energy along a less that along c is made of −1.03 from spin–orbit coupling in second variation with smearing, +0.08 from removing the smearing and −0.04 from the dipolar fields between the atoms (without a sample's shape). Half the change in each element's spin–orbit energy is Rh −1.08, Cr −0.04, Sn +0.09. That splits what two elements cause together equally between them, and would add up to the first part if second order were exact.", "Orbital moments are means over a site's atoms, projected on orthogonalised (Löwdin) atomic orbitals, in second variation, and positive where parallel to the atom's spin.", "The dipolar part is summed over the spin density of the run without spin–orbit coupling. It leaves out each atom's field on itself, taking an atom to be all the points that lie nearest to it. With touching spheres as the atoms, it would be −0.05 meV per magnetic atom, in place of −0.04.", "In its projected form, r²SCAN sees the spin density only along the direction that is being tested, so a tilt of the spins away from that direction has no exchange field.", "The finest k-mesh has 3,456 points. The directions' energies are summed on it by tetrahedra, which have no smearing but converge more slowly with the k-mesh. The density, the spin and orbital moments and the elements' shares have a Gaussian smearing of 0.1 eV. The PAW data and the cutoff, of 528 eV, are the defaults of the DFT code."]}, "run_times": {"this_property": ["r²SCAN single point (8 atoms, 432 k-points, spin-polarised): 21 s on 4 vCPUs (Intel Xeon).", "NumPy and SciPy, dipolar sum over the spin density: 4 s on 4 vCPUs (Intel Xeon).", "r²SCAN single point with force-theorem magnetic anisotropy, continued from the converged state (8 atoms, 432 k-points, 3,456-point k-mesh for the non-self-consistent bands, spin-polarised): 3.4 min on 4 vCPUs (Intel Xeon).", "Together these used 15 vCPU-minutes."]}}